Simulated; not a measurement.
{"formula": "Cs2PdI6", "space_group": "I4/mmm", "property": "phonon spectrum", "method": {"name": "harmonic phonons by finite displacements in r²SCAN+rVV10", "program": "Our DFT code for the forces and phonopy 4.13 for the interpolation, with our own scripts for the force constants and sums", "known_error": "In our tests of r²SCAN, 11 of 136 crystals with a measured structure had an imaginary mode, and in 7 crystals whose lowest mode was at 20i to 73i cm⁻¹, VASP's lay within 9 cm⁻¹ of it."}, "notes": ["The force constants are from frozen waves at 4 distinct wavevectors, on a superlattice that is at least 15 Å across.", "The LO–TO splitting is from Born charges and ε∞ found by perturbation theory in our DFT code with r²SCAN.", "The optical frequencies at Γ are without the shift of the longitudinal modes.", "The zone's boundary is listed only where a wave doubles the cell.", "The dispersion's lines are in the reciprocal axes of the conventional cell, and run from Γ up to the wave that doubles the primitive cell. A point with * is interpolated, which is least sure for the lowest branches, and can make a real mode imaginary. At ζ = 0 the longitudinal modes have their shift for that direction.", "A negative frequency is an imaginary one.", "Wavevectors q are in the reciprocal axes of the conventional cell.", "The values leave out spin–orbit coupling.", "The remaining notes are on the crystal's structure and ground state.", "A real form can lie above another if it is made at high pressure or temperature. DFT can also misrank two forms, as r²SCAN puts rutile above anatase, and hcp Co above bcc.", "With spin–orbit coupling a gap in r²SCAN+rVV10 is usually too narrow, so it needn't be nearer the real one than the gap without."], "caution": "Some of these results are doubtful; see the notes after them.", "structure": {"cell": {"a": 8.949, "c": 9.039}, "sites": [["Cs", "4d", 0, 0.5, 0.25], ["Pd", "2a", 0, 0, 0], ["I", "4e", 0, 0, 0.3397], ["I", "8h", 0.2094, 0.2094, 0]], "relaxed_in": "r²SCAN+rVV10", "starting_structure": "a measured one from the Crystallography Open Database"}, "values": {"has_imaginary_modes": true, "most_imaginary_frequency_cm-1": -16, "most_imaginary_at": "q = (0, 0, 1)", "highest_frequency_cm-1": 210, "optical_frequencies_at_gamma_cm-1": [21, 21, 27, 34, 34, 51, 53, 54, 54, 54, 56, 63, 63, 65, 65, 92, 96, 98, 98, 113, 124, 146, 207, 207], "highest_longitudinal_frequency_at_gamma_cm-1": 210, "frequencies_at_zone_boundary_cm-1": {"q = (0, 0, 1)": [-16, 30, 30, 38, 43, 43, 47, 47, 47, 47, 50, 52, 52, 54, 54, 54, 57, 66, 91, 92, 94, 94, 124, 124, 141, 208, 208], "q = (1/2, 1/2, 0)": [10, 12, 17, 25, 30, 31, 45, 45, 49, 50, 51, 52, 56, 57, 61, 62, 64, 67, 91, 93, 94, 97, 116, 125, 143, 207, 208], "q = (1/2, 0, 1/2)": [27, 27, 29, 30, 43, 44, 45, 47, 48, 50, 51, 53, 55, 56, 60, 63, 63, 64, 86, 93, 95, 95, 125, 135, 141, 208, 208]}, "dispersion_cm-1": {"(ζ, 0, 0)": {"ζ = 0": [0, 0, 0, 21, 21, 27, 34, 43, 51, 53, 54, 54, 54, 56, 63, 65, 65, 65, 92, 96, 98, 98, 113, 124, 146, 207, 210], "ζ = 1/2*": [13, 20, 30, 31, 33, 35, 38, 43, 48, 50, 50, 50, 53, 56, 61, 61, 62, 63, 91, 94, 94, 95, 119, 125, 144, 207, 209], "ζ = 1": [-16, 30, 30, 38, 43, 43, 47, 47, 47, 47, 50, 52, 52, 54, 54, 54, 57, 66, 91, 92, 94, 94, 124, 124, 141, 208, 208]}, "(ζ, ζ, 0)": {"ζ = 0": [0, 0, 0, 21, 21, 27, 34, 43, 51, 53, 54, 54, 54, 56, 63, 65, 65, 65, 92, 96, 98, 98, 113, 124, 146, 207, 210], "ζ = 1/4*": [5, 8, 22, 24, 31, 31, 33, 42, 50, 51, 52, 54, 57, 58, 58, 61, 66, 66, 91, 94, 95, 97, 115, 125, 145, 207, 209], "ζ = 1/2": [10, 12, 17, 25, 30, 31, 45, 45, 49, 50, 51, 52, 56, 57, 61, 62, 64, 67, 91, 93, 94, 97, 116, 125, 143, 207, 208]}, "(0, 0, ζ)": {"ζ = 0": [0, 0, 0, 21, 21, 34, 34, 47, 51, 53, 54, 54, 54, 63, 63, 65, 65, 79, 96, 98, 98, 98, 113, 124, 146, 207, 207], "ζ = 1/2*": [22, 22, 31, 31, 43, 44, 44, 49, 49, 51, 52, 54, 55, 57, 57, 61, 61, 69, 88, 93, 96, 96, 125, 135, 140, 208, 208], "ζ = 1": [-16, 30, 30, 38, 43, 43, 47, 47, 47, 47, 50, 52, 52, 54, 54, 54, 57, 66, 91, 92, 94, 94, 124, 124, 141, 208, 208]}}, "density_of_states": {"bin_width_cm-1": 20, "percent_of_modes": [3, 18, 33, 13, 15, 1, 7, 4, 0, 0, 7], "percent_imaginary": 0.1}, "mean_frequency_cm-1": null, "zero_point_energy_meV_per_atom": null, "vibrational_entropy_J_per_K_mol_atoms": null, "isochoric_heat_capacity_J_per_K_mol_atoms": null}, "ground_state": {"method": "r²SCAN+rVV10", "program": "our DFT code", "energy_above_hull_meV_per_atom": 16, "magnetic_order": "none"}, "notes_on_the_results": {"notes": ["There are imaginary modes at 1 of the 4 wavevectors that were calculated. The lowest calculated mode is 16i cm⁻¹ at the zone-boundary point q = (0, 0, 1). It has 86% of its kinetic energy on I and 14% on Pd, and moves the atoms mostly along c. I moves furthest. So the crystal would probably distort at 0 K, unless zero-point motion prevents it. Heat can make such a structure stable, which harmonic phonons can't show.", "The sums over the modes don't count as values, since they need every mode to be real. With every imaginary mode taken as a real one of the same size, the sums over the zone give a mean frequency of 74 cm⁻¹, a zero-point energy of 13.8 meV per atom, and at 298 K an entropy of 55.4 and a heat capacity of 24.6 J/(K·mol of atoms). The lowest gap in the spectrum runs from 79 to 85 cm⁻¹.", "The remaining notes are on the crystal's structure and ground state.", "The crystal lies 16 meV per atom above another structure of this formula, a measured one (COD 4300059) in space group Fm-3m.", "In r²SCAN+rVV10, a gap as narrow as this crystal's is often half the real one, or less."]}, "run_times": {"this_property": ["Our DFT code, r²SCAN+rVV10 single point (9 atoms, 6×6×6 k-mesh): 40 s on 4 vCPUs (Intel Xeon).", "Our DFT code, r²SCAN+rVV10 single point, 25 runs: from 20 s (9 atoms, 6×6×6 k-mesh) to 2.4 min (18 atoms, 108 k-points) on 16 vCPUs, summing to 26 min.", "Our DFT code, r²SCAN DFPT permittivity and Born charges with their ground state (9 atoms, 5×5×5 k-mesh, 7×7×7 k-mesh for the density and further k-points of its own for the field's response): 2.0 min on 16 vCPUs (Intel Xeon).", "phonopy, phonon spectrum and thermal properties from given force constants (9 atoms): 3 s on 4 vCPUs (Intel Xeon).", "phonopy, phonon density of states from given force constants (9 atoms): 2 s on 4 vCPUs (Intel Xeon).", "phonopy, phonon dispersion from given force constants (9 atoms): 2 s on 4 vCPUs (Intel Xeon).", "Together these used 7.5 vCPU-hours."]}}